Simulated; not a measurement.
{"formula": "K2Ge(IO3)6", "space_group": "R-3", "property": "point defect", "of": {"defect": "F on O's site", "site": ["O", "18f", 0.0532, 0.5716, 0.3611]}, "method": {"name": "r²SCAN supercell at one k-point, searched from several starting structures in PBEsol, corrected for its size, and set against HSE06's band edges", "program": "VASP 6.6.1, with our DFT code for the band edges and the permittivity, and pydefect 0.10.1 for the correction"}, "notes": ["The band edges are HSE06's, by our DFT code, 4.5 eV apart. Aligned by the mean electrostatic potential, HSE06's valence-band top lies 0.61 eV below r²SCAN's, and its conduction-band bottom 0.28 eV above r²SCAN's, whose gap is 3.64 eV with the supercell's settings. These values leave out spin–orbit coupling, which narrows the ground state's gap by 0.05 eV. Unless it is said below, a deep level stays put while those edges move, so its depth changes by that edge's shift.", "Only the nearest neighbours are listed, so longer bonds may be left out.", "The remaining notes are on the crystal's structure and ground state.", "The gap in r²SCAN is typically 20 to 30% too narrow, by our tests."], "caution": "Some of these results are doubtful; see the notes after them.", "values": {"stable_charges": null, "transition_levels": null, "formation_energy_with_fermi_level_at_valence_band_top_eV": null, "formation_energy_with_fermi_level_in_mid_gap_eV": null}, "structure": {"cell": {"a": 11.167, "c": 11.394}, "sites": [["K", "6c", 0, 0, 0.3244], ["Ge", "3a", 0, 0, 0], ["I", "18f", 0.0208, 0.4104, 0.7742], ["O", "18f", 0.0532, 0.5716, 0.3611], ["O", "18f", 0.0641, 0.5362, 0.1205], ["O", "18f", 0.0794, 0.1556, 0.1013]], "relaxed_in": "r²SCAN", "starting_structure": "a measured one from the Crystallography Open Database"}, "ground_state": {"method": "r²SCAN", "program": "our DFT code", "energy_above_hull_meV_per_atom": 0, "magnetic_order": "none"}, "notes_on_the_results": {"notes": ["Charges from +1 to −3 were calculated, in a supercell of 54 atoms whose images lie 10.0 Å apart. There, at one mean-value k-point, away from Γ, VASP relaxed 19 defect structures with PBEsol, and then, with r²SCAN, the best at each charge that the defect held. A relaxation stops, often at its first step in the second functional, once it is predicted to gain under 4 meV more in the first or 8 meV in the second, and that gain is counted. One that runs out of steps may have up to 50 meV left. The size correction (after Kumagai and Oba) uses a static permittivity of 11.4 to 13.1 by axis. Of three sites it is on the one that is lowest at a charge of +1, by 0.13 and 0.18 eV in PBEsol. Its other charges were started only there, and on another site its levels may differ.", "The defect's levels aren't settled, since at a charge of −3 the whole cell rearranged. Started from the same rearrangement, the perfect supercell gains nothing that matters in PBEsol, so the rearrangement is the defect's own, and reaches too far for this cell.", "The study goes on without counting those runs of the defect, so none of the numbers below is settled. As the Fermi level rises through the gap, the defect's charge goes from +1 to −1, then −3. (+1/−1) lies 2.76 eV above the valence-band top and 1.76 eV below the conduction-band bottom. It takes more than one electron at once (negative U), and there the charge 0 lies 0.14 eV higher. (−1/−3) lies 3.52 eV above the valence-band top and 1.01 eV below the conduction-band bottom. It takes more than one electron at once (negative U), and there the charge −2 lies 0.37 eV higher. A missing state could only deepen the donor level.", "At a charge of +1, it has 1 I at 2.04 Å and 1 K at 2.79 Å, where O had 1 I at 1.81 Å and 1 K at 2.76 Å. At a charge of −1, it has 1 I at 2.19 Å, 1 O at 2.66 Å and 1 K at 2.67 Å, where O had 1 I at 1.81 Å and 1 K at 2.76 Å (of which 1 I is now 2.86 Å away), and lies 0.9 Å off the site. At a charge of −3, it has 1 I at 2.12 Å, 1 O at 2.55 Å and 1 K at 2.58 Å, where O had 1 I at 1.81 Å and 1 K at 2.76 Å (of which 1 I is now 2.90 Å away), and lies 1.0 Å off the site, and 2 O atoms have moved 0.6 to 0.7 Å away from the defect's site.", "Formation energy, not settled: 1.08 eV with the Fermi level in mid-gap (−1.19 eV at the valence-band top and −2.21 eV at the conduction-band bottom), with chemical potentials, counted from the elements at 0 K, of −2.28 eV for F and 0.00 eV for O, in equilibrium with solid GeO₂ from the Materials Project, solid K₂GeF₆ from the Materials Project and solid KIO₃ from the Materials Project. By these energies the crystal can't form from I₂ and O₂ at 1000 K and 1 bar (−1.06 eV for I and −1.10 eV for O), so the growth that needs the least of those gases is taken, whether or not it is the best. Where the energy is below zero, the defect would form until it had moved the Fermi level.", "At a charge of −1 the defect can capture a hole from the valence-band top, which frees 2.62 eV. Its luminescence isn't settled, since its levels aren't, so these numbers are only for information. The atoms then move, by 5.2 amu^½ Å in mass-weighted distance, and give 1.09 eV to phonons, so the emission peaks at 1.53 eV. Of that relaxation, 0.32 eV is the correction for the cell's size, mostly for the ions' polarisation beyond it. The motion and its forces are only those within the cell. By the forces that set off that motion, the phonons' mean energy is 45 meV, and so the Huang–Rhys factor is 24. That makes the band 0.52 eV wide at half its height in the cold, and 0.62 eV at 300 K. The two states' parabolas cross 0.54 eV up, which is the classical barrier to capture without light. Any error in HSE06's gap passes into these energies. This capture is at the level (0/−1), 2.62 eV above the valence-band top and 1.91 eV below the conduction-band bottom. That isn't among the levels above, since the state at a charge of 0 misses being stable by 0.14 eV where it comes nearest. In that state, with one unpaired electron and 49% of the atoms' spin on one I, it has 3 I at 2.45 to 2.75 Å, 1 K at 2.68 Å and 2 O at 2.91 to 2.97 Å, where O had 1 I at 1.81 Å, 1 O at 2.72 Å and 1 K at 2.76 Å, and lies 0.5 Å off the site.", "At a charge of −3 at least one starting structure didn't settle, or rearranged the whole cell, and is left out.", "These further numbers aren't settled. Another state at a charge of −3 isn't counted, since the whole cell rearranged. If it is counted, then by r²SCAN's own states, at +1, 0, −1, −2 and −3, (−1/−3) lies 1.12 eV below the conduction-band bottom."], "on_the_method": {"known_error": "Twenty donors' levels were 0.15 eV from measured ones on average, but the seven deeper than 0.1 eV were 0.4 off and the worst 1.4; formation energies were 0.5 eV off for Schottky and Frenkel pairs, nearly all in halides, and a like calculation of neutral oxygen vacancies was 0.8 eV off."}}, "run_times": {"this_property": ["Our DFT code, HSE06 single point with band energies (27 atoms, 3×3×3 k-mesh, bands at 2 k-points): 2.0 min on 16 vCPUs (Intel Xeon).", "Our DFT code, r²SCAN single point with band energies (27 atoms, 54 k-points, bands at 4 k-points): 11 s on 16 vCPUs (Intel Xeon).", "Our DFT code, r²SCAN DFPT Γ-point phonons, permittivity and Born charges with their ground state (27 atoms, 3×3×3 k-mesh, further k-points of its own for the field's response): 81 s on 16 vCPUs (Intel Xeon).", "pydefect, finite-size charge corrections, 22 runs: 1 to 4 s each on 4 vCPUs, summing to 42 s.", "Its runs, timed or not, include those on the perfect crystal, and any on an element, but not those behind its hull of competing phases."]}}